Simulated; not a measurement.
{"formula": "Sr2Cu2O5", "space_group": "Ima2", "property": "electric field gradients and quadrupole couplings", "method": {"name": "r²SCAN", "program": "dft", "known_error": "In our tests on 74 crystals, none a known magnet or with a U, 83 quadrupole couplings lay typically 10% from the measured ones, but small ones can be far off, and in four salts with nearly degenerate d orbitals Fe's Mössbauer splittings were mostly 1.6 to 3 times too large."}, "notes": ["The gradients are for atoms at rest. Vzz is the tensor's principal value of largest size. A coupling is the size of eQVzz/h, for the isotope's tabulated quadrupole moment Q (Stone, IAEA, INDC(NDS)-0833, 2021). A site's number counts its element's sites in the structure's order.", "The gradients are those of the magnetic state, whose order, uneven filling of the orbitals or slight distortion can give a site a gradient or an asymmetry that the structure's symmetry forbids. Where it makes a site's atoms differ, the largest is given. An NQR line leaves out the hyperfine field of that order, which would split it.", "The remaining notes are on the crystal's structure and ground state.", "Without a U, r²SCAN can turn an insulating oxide or halide with moments into a metal.", "r²SCAN can give a metal moments that are too large, or that the real one lacks, and can choose the wrong order."], "caution": "Some of these results are doubtful; see the notes after them.", "values": {"sites": {"Sr": {"Vzz_1e21_V_per_m2": -4.29, "asymmetry": 0.4, "isotope": "87Sr", "quadrupole_coupling_size_MHz": 31.6, "highest_NQR_line_MHz": 5.2}, "Cu1": {"Vzz_1e21_V_per_m2": -4.24, "asymmetry": 0.01, "Vzz_axis": "along a", "isotope": "63Cu", "quadrupole_coupling_size_MHz": 22.6, "highest_NQR_line_MHz": 11.3}, "Cu2": {"Vzz_1e21_V_per_m2": -6.95, "asymmetry": 0.07, "Vzz_axis": "at 83° to its shortest bond (to O)", "isotope": "63Cu", "quadrupole_coupling_size_MHz": 37.0, "highest_NQR_line_MHz": 18.5}, "O1": {"Vzz_1e21_V_per_m2": 16.6, "asymmetry": 0.56, "isotope": "17O", "quadrupole_coupling_size_MHz": 10.3, "highest_NQR_line_MHz": 2.93}, "O2": {"Vzz_1e21_V_per_m2": 16.9, "asymmetry": 0.08, "isotope": "17O", "quadrupole_coupling_size_MHz": 10.5, "highest_NQR_line_MHz": 3.14}, "O3": {"Vzz_1e21_V_per_m2": 12.2, "asymmetry": 0.4, "isotope": "17O", "quadrupole_coupling_size_MHz": 7.57, "highest_NQR_line_MHz": 2.2}}}, "structure": {"cell": {"a": 15.99, "b": 5.387, "c": 5.432}, "sites": [["Sr", "8c", 0.1096, 0.0021, 0], ["Cu", "4a", 0, 0, 0.5007], ["Cu", "4b", 0.25, 0.5575, 0.0259], ["O", "4b", 0.25, 0.6317, 0.3523], ["O", "8c", 0.0019, 0.7488, 0.2529], ["O", "8c", 0.1394, 0.0183, 0.4922]], "relaxed_in": "r²SCAN", "starting_structure": "a calculated one from the Alexandria database"}, "ground_state": {"method": "r²SCAN", "program": "dft", "energy_above_hull_meV_per_atom": 110, "magnetic_order": "antiferromagnetic"}, "notes_on_the_results": {"notes": ["By Löwdin's projections, Cu1's d orbitals hold 9.16 electrons, and dxy + dx²−y² − (dxz + dyz)/2 − dz² is −0.28, with z along the axis of Vzz; Cu2's d orbitals hold 9.16 electrons, and dxy + dx²−y² − (dxz + dyz)/2 − dz² is −0.34, with z along the axis of Vzz. These counts move charge from anions to cations, so they compare only between sites with like neighbours, and to about 0.03 electron. A positive imbalance makes Vzz more positive, but uneven p orbitals, which aren't counted, often outweigh it.", "At Sr, O1, O2 and O3, a coarser mesh of k-points may change the gradient by up to a quarter, or by 0.04 × 10²¹ V/m² where it is small.", "The remaining notes are on the crystal's structure and ground state.", "Another structure of this formula, one from the Materials Project in space group Pbam, lies 55 meV per atom below the crystal."]}, "run_times": {"this_property": ["r²SCAN single point with electric field gradients, 2 runs (36 atoms, spin-polarised): 1.7 min (120 k-points) and 2.4 min (240 k-points) on 16 vCPUs (AMD EPYC).", "r²SCAN single point (36 atoms, 196 k-points, spin-polarised): 2.5 min on 16 vCPUs (AMD EPYC).", "Together these used 1.8 vCPU-hours."]}}